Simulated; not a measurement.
{"material": "amorphous SiO₂/largely crystalline HfO₂ with an oxide layer of 75% In and 25% V", "family": "dipole layers between amorphous silica and largely crystalline hafnia", "design": {"dopant": "In", "codopant": "V", "share": 25}, "added_cations_1e14_per_cm2": {"In": 5.44, "V": 1.81}, "method": "Learned potentials made this structure. NEP89 quenched the two films, and PET-MAD relaxed them, and then, with every mass set to 25 u, melted the middle of the stack at 5000 K, held it at 3200 K for 4.5 ps, cooled it to 1400 K in 9 ps and then to 100 K, and relaxed it. r²SCAN at 500 eV (PAW, Γ point, dipole correction) then relaxed it for up to 12 steps, towards 0.12 eV/Å. Atoms tagged 0 stayed where the potentials put them, and those tagged 2 moved as one body. The undoped stacks' and crystalline oxides' values were calculated beforehand in the DFT code, with the same PAW files. A threshold shift is the vacuum step of a blank, which is the same stack with a layer of HfO₂, less this stack's.", "check_against_measurements": "This method missed its check: for six elements, differences between mean shifts were 0.32 V off, where 0.25 was allowed and predicting no change gives 0.44. That supports a large change's direction, and not its size. The other quantities are unchecked. No measured shift was compared for In. No measured shift was compared for V.", "limits": "There is no silicon channel, gate metal or fixed charge, and the layer was put at the interface by hand. The potentials have no explicit long-range electrostatics. PET-MAD's energies favour large dipoles more than r²SCAN's do, so it probably exaggerates differences between layers. The slab's free faces can set its gap. The melt's height is fixed by an assumed volume for each oxide, which the added thickness mostly repeats.", "note": "This is one small glass. Its step scatters from glass to glass by 0.6 to 1.2 V, depending on the layer, so only the mean of many is a prediction. A state's shares are as the DFT code divides it among the atoms, and another division would give other shares.", "zero_of_the_shifts": "The blank only adds HfO₂ to HfO₂, which should shift nothing, yet its vacuum step lies 0.26 ± 0.05 V from that of the stack with no layer, for an unknown cause. So the zero of these shifts is unsure by about that much, and those from the blank were mostly more negative than the measured ones. This layer's mean shift is negative from the blank and positive from the stack with no layer, so the calculation doesn't show which way it moves a threshold.", "threshold_shift_of_all_cells_V": {"mean": -0.093, "standard_error": 0.066, "cells": 123, "mean_from_the_stack_with_no_layer": 0.174}, "r2SCAN": {"vacuum_step_hafnia_less_silica_eV": -0.866, "slab_gap_eV": 2.887, "highest_filled_state_shares": {"O": 0.95, "Si": 0.0, "Hf": 0.05, "In": 0.0, "V": 0.0}, "lowest_empty_state_shares": {"O": 0.25, "Si": 0.0, "Hf": 0.02, "In": 0.01, "V": 0.71}, "threshold_shift_V": -0.837, "largest_force_left_eV_per_angstrom": 0.064, "dopants": {"In": {"effective_coordination_number": 4.78, "oxygen_bond_angstrom": 2.129, "share_of_its_oxygens_on_Si": 0.33, "share_of_its_oxygens_on_Hf": 0.67}, "V": {"effective_coordination_number": 3.92, "oxygen_bond_angstrom": 1.731, "share_of_its_oxygens_on_Si": 0.25, "share_of_its_oxygens_on_Hf": 0.25}}, "Si_O_Si_bridges": 40, "oxygens_on_one_Si": 16, "O_O_bonds": 0}, "structure_from_the_learned_potentials": {"cell_angstrom": [10.5, 10.5, 29.0], "elements": "O O O O O Si Si Si Si O Si Si O O O O O O O O Si Si O O Si Si O O O O Si O O Si Si O O Si O O Si Si Si Si O Si O O O O O O Si Si O O O Si O O O O O Si O O O O O Si O O Hf O Hf Hf Hf Hf O O O O O O O O O O O Hf O O O O O O O O O O O O O O Hf Hf Hf O O O O O Hf Hf Hf O O O O O Hf Hf Hf Hf Hf Hf O Hf O Hf Hf O O O O O Hf Hf O O Hf O O O In O O O O In O O O In V In In O O O O O O V In O", "tags": "0110100111100100111001010110001111000011111110111000011100000000001110012211112111212112212221211212122112122121212112121221222211221111212221121111111111111111111111", "positions_angstrom": [[1.5, 6.109, 8.48], [0.321, 2.339, 11.305], [7.722, 3.079, 15.982], [9.453, 1.032, 5.153], [7.549, 6.603, 12.344], [4.208, 8.184, 6.158], [9.647, 2.476, 5.948], [9.415, 9.235, 15.192], [1.831, 8.894, 10.927], [3.403, 9.12, 10.44], [7.231, 3.94, 9.355], [3.072, 6.487, 8.347], [7.533, 4.379, 7.85], [10.176, 8.518, 13.948], [8.498, 3.562, 5.535], [2.8, 2.696, 7.472], [1.109, 10.313, 11.175], [0.19, 6.287, 12.748], [5.25, 5.264, 12.652], [9.347, 2.106, 7.511], [7.524, 4.675, 6.263], [0.884, 7.516, 13.522], [7.769, 8.031, 7.592], [6.102, 2.813, 9.124], [6.704, 9.218, 7.622], [0.224, 7.015, 8.863], [8.162, 9.314, 11.541], [3.265, 4.152, 5.388], [8.193, 6.123, 5.879], [9.105, 8.671, 5.352], [1.595, 1.345, 11.205], [2.286, 1.636, 9.765], [9.166, 0.437, 9.646], [8.082, 0.231, 10.85], [9.963, 10.041, 5.665], [0.976, 9.902, 5.145], [5.645, 8.907, 6.437], [2.952, 1.328, 8.337], [6.612, 0.431, 10.188], [9.078, 3.234, 19.256], [9.25, 2.732, 11.412], [6.168, 6.048, 11.626], [7.694, 4.576, 16.551], [5.476, 1.462, 9.723], [1.86, 8.157, 12.374], [2.338, 2.895, 5.916], [8.377, 1.453, 11.885], [3.873, 6.744, 9.719], [6.722, 5.166, 10.343], [3.351, 7.867, 7.512], [0.69, 3.065, 5.784], [9.98, 10.101, 7.287], [4.397, 5.188, 6.026], [4.658, 8.153, 10.002], [5.721, 8.792, 8.947], [4.827, 1.974, 11.128], [5.934, 4.643, 5.823], [2.359, 10.478, 5.76], [3.961, 5.355, 7.595], [3.424, 9.337, 5.338], [2.252, 0.192, 7.393], [2.692, 1.472, 5.166], [4.458, 0.77, 8.601], [8.807, 7.499, 6.485], [10.143, 7.243, 7.348], [4.354, 6.725, 5.412], [0.917, 8.206, 9.759], [9.67, 6.247, 9.802], [8.589, 3.321, 10.011], [9.003, 0.622, 8.068], [7.481, 0.161, 7.639], [5.575, 7.581, 11.259], [3.864, 5.012, 23.426], [5.014, 3.261, 23.851], [2.363, 8.542, 19.481], [9.222, 5.787, 11.674], [5.196, 6.864, 18.673], [2.814, 7.466, 16.333], [10.264, 3.271, 23.855], [0.867, 5.266, 18.384], [3.082, 10.326, 18.275], [3.147, 6.737, 18.335], [2.572, 3.269, 23.801], [2.986, 3.524, 18.125], [5.334, 5.013, 22.037], [1.43, 3.285, 20.118], [1.234, 3.76, 16.203], [5.333, 8.514, 22.034], [10.26, 10.27, 23.85], [6.683, 8.436, 16.088], [7.818, 10.268, 23.8], [7.86, 8.518, 21.843], [5.335, 1.516, 22.032], [6.806, 4.821, 18.015], [2.569, 10.266, 23.797], [1.53, 6.848, 20.282], [0.988, 1.603, 18.008], [2.613, 1.521, 21.842], [5.048, 10.2, 12.613], [2.611, 8.52, 21.838], [4.337, 1.606, 19.432], [5.011, 10.265, 23.847], [5.009, 6.763, 23.849], [9.027, 6.756, 19.306], [7.943, 1.461, 19.695], [1.199, 10.271, 22.324], [2.31, 1.424, 19.558], [7.862, 5.017, 21.845], [10.26, 6.767, 23.851], [6.509, 10.349, 20.19], [7.817, 6.771, 23.8], [4.994, 3.191, 16.666], [6.452, 3.265, 22.325], [0.192, 3.481, 17.965], [1.202, 3.271, 22.326], [4.517, 5.032, 19.469], [6.646, 8.408, 18.168], [7.864, 1.52, 21.844], [9.026, 10.407, 19.354], [7.821, 3.268, 23.802], [7.968, 5.028, 19.74], [3.862, 8.514, 23.423], [9.112, 8.518, 23.428], [2.459, 5.127, 19.635], [6.448, 6.764, 22.326], [9.115, 5.017, 23.429], [2.568, 6.77, 23.793], [3.867, 1.514, 23.426], [6.605, 6.594, 20.2], [5.186, 3.282, 18.633], [6.45, 10.266, 22.325], [0.083, 8.52, 22.038], [6.654, 3.338, 20.217], [6.579, 1.563, 18.194], [4.416, 8.573, 19.476], [7.86, 9.595, 14.693], [9.116, 1.52, 23.429], [5.207, 10.345, 18.572], [0.085, 1.523, 22.038], [2.613, 5.015, 21.84], [1.197, 6.769, 22.322], [2.964, 9.245, 15.743], [4.964, 7.21, 16.631], [0.083, 5.019, 22.036], [6.194, 1.707, 15.859], [5.781, 10.234, 16.516], [1.257, 8.212, 17.653], [2.926, 1.908, 15.728], [1.6, 6.965, 14.847], [6.745, 8.802, 12.858], [3.522, 5.034, 15.511], [10.302, 10.405, 15.796], [1.449, 10.226, 20.233], [5.28, 5.75, 14.654], [4.432, 1.234, 12.67], [8.09, 8.616, 19.724], [10.152, 6.848, 17.559], [7.121, 5.739, 15.593], [9.095, 3.979, 12.392], [5.218, 1.961, 13.961], [9.223, 4.91, 17.072], [5.798, 7.826, 14.356], [8.886, 8.111, 16.345], [2.924, 3.505, 16.281], [1.73, 0.216, 16.476], [2.64, 1.459, 12.465]]}, "structure_after_r2SCAN": {"cell_angstrom": [10.5, 10.5, 29.0], "elements": "O O O O O Si Si Si Si O Si Si O O O O O O O O Si Si O O Si Si O O O O Si O O Si Si O O Si O O Si Si Si Si O Si O O O O O O Si Si O O O Si O O O O O Si O O O O O Si O O Hf O Hf Hf Hf Hf O O O O O O O O O O O Hf O O O O O O O O O O O O O O Hf Hf Hf O O O O O Hf Hf Hf O O O O O Hf Hf Hf Hf Hf Hf O Hf O Hf Hf O O O O O Hf Hf O O Hf O O O In O O O O In O O O In V In In O O O O O O V In O", "tags": "0110100111100100111001010110001111000011111110111000011100000000001110012211112111212112212221211212122112122121212112121221222211221111212221121111111111111111111111", "positions_angstrom": [[1.5, 6.109, 8.48], [0.289, 2.398, 11.249], [7.606, 3.419, 15.843], [9.453, 1.032, 5.153], [7.465, 6.654, 12.315], [4.208, 8.184, 6.158], [9.647, 2.476, 5.948], [9.242, 9.592, 15.022], [1.768, 8.933, 10.906], [3.339, 9.146, 10.409], [7.183, 3.984, 9.356], [3.072, 6.487, 8.347], [7.533, 4.379, 7.85], [10.023, 8.87, 13.788], [8.498, 3.562, 5.535], [2.8, 2.696, 7.472], [1.044, 10.354, 11.132], [-0.074, 6.519, 12.735], [5.144, 5.366, 12.607], [9.347, 2.106, 7.511], [7.524, 4.675, 6.263], [0.65, 7.745, 13.48], [7.769, 8.031, 7.592], [6.058, 2.863, 9.096], [6.704, 9.218, 7.622], [0.216, 7.008, 8.861], [8.148, 9.33, 11.445], [3.265, 4.152, 5.388], [8.193, 6.123, 5.879], [9.105, 8.671, 5.352], [1.539, 1.38, 11.168], [2.259, 1.642, 9.742], [9.177, 0.494, 9.64], [8.092, 0.284, 10.833], [9.963, 10.041, 5.665], [0.976, 9.902, 5.145], [5.645, 8.907, 6.437], [2.952, 1.328, 8.337], [6.617, 0.522, 10.194], [8.888, 3.608, 19.09], [9.23, 2.777, 11.451], [6.087, 6.123, 11.593], [7.553, 4.919, 16.399], [5.456, 1.507, 9.707], [1.763, 8.219, 12.366], [2.338, 2.895, 5.916], [8.394, 1.47, 11.904], [3.87, 6.764, 9.712], [6.67, 5.231, 10.314], [3.351, 7.867, 7.512], [0.69, 3.065, 5.784], [9.98, 10.101, 7.287], [4.397, 5.188, 6.026], [4.608, 8.206, 9.968], [5.702, 8.839, 8.94], [4.737, 2.041, 11.062], [5.934, 4.643, 5.823], [2.359, 10.478, 5.76], [3.961, 5.355, 7.595], [3.424, 9.337, 5.338], [2.252, 0.192, 7.393], [2.692, 1.472, 5.166], [4.458, 0.77, 8.601], [8.807, 7.499, 6.485], [10.143, 7.243, 7.348], [4.354, 6.725, 5.412], [0.881, 8.222, 9.736], [9.658, 6.235, 9.786], [8.516, 3.389, 10.078], [9.003, 0.622, 8.068], [7.481, 0.161, 7.639], [5.533, 7.666, 11.221], [3.631, 5.404, 23.228], [4.781, 3.653, 23.653], [2.16, 8.932, 19.309], [9.101, 5.79, 11.635], [5.006, 7.254, 18.514], [2.62, 7.789, 16.186], [10.031, 3.663, 23.657], [0.727, 5.648, 18.143], [2.877, 10.71, 18.075], [2.957, 7.138, 18.188], [2.339, 3.661, 23.604], [2.796, 3.894, 17.911], [5.101, 5.404, 21.839], [1.207, 3.678, 19.895], [1.034, 4.084, 16.005], [5.1, 8.906, 21.837], [10.027, 10.662, 23.652], [6.513, 8.77, 15.938], [7.585, 10.66, 23.602], [7.627, 8.91, 21.645], [5.102, 1.908, 21.834], [6.638, 5.164, 17.835], [2.336, 10.658, 23.6], [1.312, 7.232, 20.087], [0.785, 1.962, 17.818], [2.38, 1.913, 21.644], [4.989, 10.326, 12.545], [2.378, 8.912, 21.64], [4.129, 2.005, 19.223], [4.778, 10.656, 23.649], [4.776, 7.154, 23.652], [8.851, 7.114, 19.118], [7.737, 1.857, 19.513], [0.966, 10.663, 22.126], [2.104, 1.811, 19.365], [7.629, 5.409, 21.647], [10.027, 7.159, 23.653], [6.284, 10.75, 19.992], [7.584, 7.163, 23.603], [4.838, 3.604, 16.425], [6.22, 3.657, 22.127], [0.02, 3.845, 17.802], [0.969, 3.663, 22.129], [4.314, 5.405, 19.271], [6.495, 8.721, 17.998], [7.631, 1.912, 21.646], [8.816, 10.799, 19.194], [7.588, 3.66, 23.604], [7.786, 5.4, 19.557], [3.629, 8.906, 23.225], [8.879, 8.909, 23.23], [2.262, 5.526, 19.445], [6.215, 7.156, 22.128], [8.882, 5.409, 23.231], [2.335, 7.161, 23.596], [3.634, 1.906, 23.228], [6.41, 6.968, 20.012], [4.992, 3.677, 18.411], [6.217, 10.658, 22.127], [-0.15, 8.912, 21.84], [6.434, 3.718, 20.02], [6.377, 1.954, 17.996], [4.223, 8.974, 19.286], [7.685, 9.914, 14.515], [8.883, 1.912, 23.232], [4.991, 10.741, 18.392], [-0.148, 1.915, 21.841], [2.38, 5.406, 21.642], [0.964, 7.16, 22.124], [2.74, 9.546, 15.518], [4.785, 7.559, 16.483], [-0.15, 5.41, 21.838], [6.077, 2.057, 15.734], [5.605, 10.57, 16.37], [1.075, 8.613, 17.502], [2.765, 2.238, 15.57], [1.222, 7.224, 14.89], [6.684, 8.922, 12.74], [3.287, 5.446, 15.372], [10.105, 10.794, 15.598], [1.246, 10.62, 20.04], [5.123, 6.0, 14.581], [4.344, 1.342, 12.616], [7.923, 8.982, 19.536], [9.994, 7.213, 17.357], [6.994, 6.08, 15.44], [9.117, 4.01, 12.453], [5.142, 2.158, 13.835], [9.067, 5.264, 16.927], [5.65, 8.058, 14.228], [8.724, 8.478, 16.181], [2.718, 3.855, 16.079], [1.541, 0.547, 16.293], [2.558, 1.522, 12.438]]}, "run_times": ["melt and quench of 2 cells with the learned potential PET-MAD, 64 runs (166 atoms): 2,128 to 5,548 s each on 4 vCPUs (AMD EPYC, Intel Xeon).", "r²SCAN relaxation, 127 runs (166 atoms): 118 to 1,987 s each on 16 vCPUs (AMD EPYC, Intel Xeon).", "HSE06 single point, 4 runs (166 atoms): 522 to 996 s each on 16 vCPUs (AMD EPYC, Intel Xeon)."]}